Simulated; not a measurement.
{"series": "Co adatoms on Mo(110), with a pseudomorphic cap beneath them", "what_changes": "the cap", "about": "These values are gathered from the members' own records, and the series may have further members that aren't given here. A pair of members is compared in the methods that have both. The methods disagree on it if two put it in opposite orders, each by more than any stated margin, and it's otherwise too close to tell if one is within that margin. Signs are counted likewise. A percentage is null where the mean size is within the margin. Agreement between methods doesn't show that they're right.", "quantities": [{"quantity": "barrier for hopping, in the easiest direction, in eV", "methods_and_checks": [{"for": ["none"], "about": "Plane-wave PAW in the DFT code. Sites and paths were searched on a learned potential that was corrected to each member's first method, and were converged in every semilocal one, while any hybrid's values are single points. A barrier for hopping is the highest saddle on the lowest route that was found from the adatom's lowest site to a copy of it, less that site's energy. On flat faces, mostly of metals, r²SCAN+rVV10's barriers have a median error of 26% against 87 measurements, which misses our mark of 20%."}, {"for": ["1 Nb layer", "2 Nb layers", "1 Ru layer", "1 Pd layer", "2 Pd layers", "1 Ag layer", "1 Ta layer", "2 Ta layers", "1 W layer", "2 W layers"], "about": "Plane-wave PAW in the DFT code. Sites and paths were searched on a learned potential that was corrected to each member's first method, and were converged in every semilocal one, while any hybrid's values are single points. A barrier for hopping is the highest saddle on the lowest route that was found from the adatom's lowest site to a copy of it, less that site's energy. On flat faces, mostly of metals, r²SCAN+rVV10's barriers have a median error of 26% against 87 measurements, which misses our mark of 20%. No strained, capped, alloyed or partly covered metal was among them."}], "members": [{"member": "none", "note": "Its own record lists a doubt.", "r²SCAN+rVV10": 0.387, "PBEsol": 0.538, "RPBE": 0.442}, {"member": "1 Nb layer", "note": "Its own record lists a doubt.", "r²SCAN+rVV10": 0.323, "PBEsol": 0.534, "RPBE": 0.442}, {"member": "2 Nb layers", "note": "Its own record lists a doubt.", "r²SCAN+rVV10": 0.256, "PBEsol": 0.427, "RPBE": 0.345}, {"member": "1 Ru layer", "note": "Its own record lists a doubt.", "r²SCAN+rVV10": 0.529, "PBEsol": 0.441}, {"member": "1 Pd layer", "r²SCAN+rVV10": 0.364, "PBEsol": 0.484, "RPBE": 0.304}, {"member": "2 Pd layers", "note": "Its own record lists a doubt.", "r²SCAN+rVV10": 0.64, "PBEsol": 0.792, "RPBE": 0.613}, {"member": "1 Ag layer", "note": "Its own record lists a doubt.", "r²SCAN+rVV10": 0.286, "PBEsol": 0.341, "RPBE": 0.235}, {"member": "1 Ta layer", "note": "Its own record lists a doubt.", "r²SCAN+rVV10": 0.412, "PBEsol": 0.619, "RPBE": 0.509}, {"member": "2 Ta layers", "note": "Its own record lists a doubt.", "r²SCAN+rVV10": 0.409, "PBEsol": 0.555, "RPBE": 0.479}, {"member": "1 W layer", "note": "Its own record lists a doubt.", "r²SCAN+rVV10": 0.553, "PBEsol": 0.643, "RPBE": 0.555}, {"member": "2 W layers", "note": "Its own record lists a doubt.", "r²SCAN+rVV10": 0.555, "PBEsol": 0.644, "RPBE": 0.56}], "agreement": {"margin": 0.02, "all methods": {"on_each_member's_sign": {"agree": 11, "disagree": 0}, "on_each_pair's_order": {"agree": 42, "disagree": 8, "too_close_to_tell": 5}}, "PBEsol against r²SCAN+rVV10": {"on_each_member's_sign": {"agree": 11, "disagree": 0}, "on_each_pair's_order": {"agree": 43, "disagree": 7, "too_close_to_tell": 5}, "mean_difference": 0.119, "mean_absolute_difference_as_percent_of_the_mean_size": 31.4, "mean_absolute_difference_in_changes_between_members_as_percent_of_their_mean_size": 62.0}, "RPBE against r²SCAN+rVV10": {"on_each_member's_sign": {"agree": 10, "disagree": 0}, "on_each_pair's_order": {"agree": 39, "disagree": 3, "too_close_to_tell": 3}, "mean_difference": 0.0299, "mean_absolute_difference_as_percent_of_the_mean_size": 13.7, "mean_absolute_difference_in_changes_between_members_as_percent_of_their_mean_size": 52.3}}}, {"quantity": "adsorption energy, in eV", "methods_and_checks": ["Plane-wave PAW in the DFT code. Sites and paths were searched on a learned potential that was corrected to each member's first method, and were converged in every semilocal one, while any hybrid's values are single points. An adsorption energy is from the clean slab and the free atom, and is negative where the atom binds. Against 26 measured adsorption energies of metal atoms, nearly all on metals, r²SCAN+rVV10's median error is 26% (0.53 eV; always guessing the measured median gives 15%), and it binds too strongly in 21. That misses our mark of 10%."], "members": [{"member": "none", "note": "Its own record lists a doubt.", "r²SCAN+rVV10": -4.222, "PBEsol": -5.231, "RPBE": -3.942}, {"member": "1 Cu layer", "note": "Its own record lists a doubt, and the adatom is only metastable on the surface. A rearranged structure has an adsorption energy of -4.06 eV in r²SCAN+rVV10.", "r²SCAN+rVV10": -3.753, "RPBE": -2.911}, {"member": "1 Nb layer", "note": "Its own record lists a doubt.", "r²SCAN+rVV10": -4.16, "PBEsol": -5.176, "RPBE": -3.957}, {"member": "2 Nb layers", "note": "Its own record lists a doubt.", "r²SCAN+rVV10": -4.054, "PBEsol": -4.965, "RPBE": -3.76}, {"member": "1 Ru layer", "note": "Its own record lists a doubt.", "r²SCAN+rVV10": -4.163, "PBEsol": -4.924}, {"member": "1 Pd layer", "r²SCAN+rVV10": -3.225, "PBEsol": -3.641, "RPBE": -2.463}, {"member": "2 Pd layers", "note": "Its own record lists a doubt.", "r²SCAN+rVV10": -4.029, "PBEsol": -4.475, "RPBE": -3.246}, {"member": "1 Ag layer", "note": "Its own record lists a doubt.", "r²SCAN+rVV10": -2.909, "PBEsol": -3.112, "RPBE": -2.137}, {"member": "2 Ag layers", "note": "Its own record lists a doubt. In RPBE its slab has a lower, reconstructed top layer, from which any adsorption energy counts.", "r²SCAN+rVV10": -2.906, "PBEsol": -3.132, "RPBE": -2.073}, {"member": "1 Ta layer", "note": "Its own record lists a doubt.", "r²SCAN+rVV10": -4.49, "PBEsol": -5.453, "RPBE": -4.197}, {"member": "2 Ta layers", "note": "Its own record lists a doubt.", "r²SCAN+rVV10": -4.571, "PBEsol": -5.438, "RPBE": -4.248}, {"member": "1 W layer", "note": "Its own record lists a doubt.", "r²SCAN+rVV10": -4.606, "PBEsol": -5.531, "RPBE": -4.272}, {"member": "2 W layers", "note": "Its own record lists a doubt.", "r²SCAN+rVV10": -4.505, "PBEsol": -5.418, "RPBE": -4.18}], "agreement": {"margin": 0.02, "all methods": {"on_each_member's_sign": {"agree": 13, "disagree": 0}, "on_each_pair's_order": {"agree": 70, "disagree": 1, "too_close_to_tell": 6}}, "PBEsol against r²SCAN+rVV10": {"on_each_member's_sign": {"agree": 12, "disagree": 0}, "on_each_pair's_order": {"agree": 60, "disagree": 1, "too_close_to_tell": 5}, "mean_difference": -0.721, "mean_absolute_difference_as_percent_of_the_mean_size": 18.1, "mean_absolute_difference_in_changes_between_members_as_percent_of_their_mean_size": 50.0}, "RPBE against r²SCAN+rVV10": {"on_each_member's_sign": {"agree": 12, "disagree": 0}, "on_each_pair's_order": {"agree": 63, "disagree": 0, "too_close_to_tell": 3}, "mean_difference": 0.504, "mean_absolute_difference_as_percent_of_the_mean_size": 12.7, "mean_absolute_difference_in_changes_between_members_as_percent_of_their_mean_size": 40.8}}}, {"quantity": "barrier for exchange with a surface atom, in eV", "methods_and_checks": ["Plane-wave PAW in the DFT code. Sites and paths were searched on a learned potential that was corrected to each member's first method, and were converged in every semilocal one, while any hybrid's values are single points. In an exchange the adatom takes a surface atom's place, and that atom becomes the adatom. On flat faces, mostly of metals, r²SCAN+rVV10's barriers have a median error of 26% against 87 measurements, which misses our mark of 20%. No strained, capped, alloyed or partly covered metal was among them."], "members": [{"member": "1 Ru layer", "note": "Its own record lists a doubt.", "r²SCAN+rVV10": 0.752, "PBEsol": 0.551}, {"member": "2 Pd layers", "note": "Its own record lists a doubt.", "r²SCAN+rVV10": 0.678, "PBEsol": 0.524, "RPBE": 0.706}, {"member": "1 Ag layer", "note": "Its own record lists a doubt.", "r²SCAN+rVV10": 0.866, "PBEsol": 0.881, "RPBE": 0.485}, {"member": "2 Ag layers", "note": "Its own record lists a doubt. In RPBE its slab has a lower, reconstructed top layer, from which any adsorption energy counts.", "r²SCAN+rVV10": 0.762, "PBEsol": 0.813, "RPBE": 0.368}], "agreement": {"margin": 0.02, "all methods": {"on_each_member's_sign": {"agree": 4, "disagree": 0}, "on_each_pair's_order": {"agree": 3, "disagree": 2, "too_close_to_tell": 1}}, "PBEsol against r²SCAN+rVV10": {"on_each_member's_sign": {"agree": 4, "disagree": 0}, "on_each_pair's_order": {"agree": 5, "disagree": 0, "too_close_to_tell": 1}, "mean_difference": -0.0723, "mean_absolute_difference_as_percent_of_the_mean_size": 13.8, "mean_absolute_difference_in_changes_between_members_as_percent_of_their_mean_size": 161.1}, "RPBE against r²SCAN+rVV10": {"on_each_member's_sign": {"agree": 3, "disagree": 0}, "on_each_pair's_order": {"agree": 1, "disagree": 2}, "mean_difference": -0.249, "mean_absolute_difference_as_percent_of_the_mean_size": 34.8, "mean_absolute_difference_in_changes_between_members_as_percent_of_their_mean_size": 224.5}}}]}